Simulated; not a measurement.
{"formula": "Ni5O4(AsO4)2", "space_group": "C2", "property": "magnetic ordering temperature, exchange couplings and magnons", "method": {"name": "r²SCAN+U (U = 2.4 eV on Ni) fit to collinear orders' energies, with a classical Monte Carlo", "program": "The DFT code and UppASD 6.0.2", "known_error": "On oxides and fluorides with a U it was mostly too low, and came within a quarter of the measured ordering temperature for 7 of 9 in our first test but only 1 of 11 in a second, where it gave 0.1 to 2 times the measured one, and it was far too high for a ferromagnetic iodide."}, "notes": ["These values belong to the calculated collinear order, which may well not be the real one, and another order would have others.", "The couplings are from the energies of collinear orders, with the relaxed crystal held. 22 runs were made, in cells of up to 38 atoms. The k-meshes have 48 to 96 points.", "The model leaves out anisotropy, which can hold a collinear order against a small gain.", "The Curie–Weiss temperature is much rougher than an ordering temperature, and can have the wrong sign where couplings compete.", "A coupling's neighbours are the number of such pairs that an atom of its first site has, on average.", "With a U the couplings and magnons may still be too strong. Classical spins order too low, which can hide that in the temperature.", "An element's sites are numbered as they come in the structure.", "The remaining notes are on the crystal's structure and ground state.", "In our tests on oxides, the gap in r²SCAN with a U missed measured ones by 0.5 eV on average, and was about as often too wide as too narrow.", "r²SCAN+U can choose the wrong magnetic order, or give one to a crystal that really has none.", "With a U, an order of the d orbitals can distort a crystal far more than it really does."], "caution": "Some of these results are doubtful; see the notes after them.", "values": {"curie_temperature_K": null, "mean_field_temperature_K": null, "curie_weiss_temperature_K": 39, "model_keeps_the_order": false, "magnon_bandwidth_meV": null, "mean_spins_with_what_they_induce_μB": {"Ni3": 1.1, "Ni1": 1.2, "Ni2": 1.1, "Ni5": 1.6, "Ni4": 1.1}, "chief_couplings": [{"pair": "Ni1–Ni2", "distance_Å": 2.86, "neighbours": 1, "spins": "opposed", "J_meV": 2.7}, {"pair": "Ni1–Ni2", "distance_Å": 4.89, "neighbours": 2, "spins": "opposed", "J_meV": -1.7}, {"pair": "Ni1–Ni5", "distance_Å": 2.87, "neighbours": 2, "spins": "opposed", "J_meV": -12.1}, {"pair": "Ni3–Ni2", "distance_Å": 2.87, "neighbours": 1, "spins": "opposed", "J_meV": 8.8}, {"pair": "Ni3–Ni2", "distance_Å": 4.88, "neighbours": 2, "spins": "opposed", "J_meV": 1.5}, {"pair": "Ni2–Ni4", "distance_Å": 2.87, "neighbours": 2, "spins": "parallel", "J_meV": 2.8}, {"pair": "Ni3–Ni1", "distance_Å": 2.9, "neighbours": 1, "spins": "parallel", "J_meV": 27.3}, {"pair": "Ni3–Ni1", "distance_Å": 4.87, "neighbours": 2, "spins": "parallel", "J_meV": 1.5}, {"pair": "Ni3–Ni5", "distance_Å": 2.96, "neighbours": 2, "spins": "opposed", "J_meV": -4.4}, {"pair": "Ni5–Ni4", "distance_Å": 3.06, "neighbours": 1, "spins": "parallel", "J_meV": 3.3}, {"pair": "Ni5–Ni4", "distance_Å": 4.83, "neighbours": 2, "spins": "parallel", "J_meV": 5.7}, {"pair": "Ni2–Ni5", "distance_Å": 4.92, "neighbours": 2, "spins": "parallel", "J_meV": 2.7}, {"pair": "Ni1–Ni4", "distance_Å": 4.92, "neighbours": 2, "spins": "opposed", "J_meV": 2.5}]}, "structure": {"cell": {"a": 9.328, "b": 8.63, "c": 5.054, "beta": 96.25}, "sites": [["Ni", "2a", 0, 0, 0], ["Ni", "2a", 0, 0.3314, 0], ["Ni", "2a", 0, 0.6637, 0], ["Ni", "2b", 0, 0.4887, 0.5], ["Ni", "2b", 0, 0.8428, 0.5], ["As", "4c", 0.1846, 0.1662, 0.5522], ["O", "4c", 0.0905, 0.4939, 0.8451], ["O", "4c", 0.0928, 0.8314, 0.8615], ["O", "4c", 0.1175, 0.1676, 0.8567], ["O", "4c", 0.1304, 0.009, 0.3735], ["O", "4c", 0.1305, 0.6623, 0.3836], ["O", "4c", 0.1309, 0.3276, 0.3768]], "relaxed_in": "r²SCAN+U (U = 2.4 eV on Ni)", "starting_structure": "a calculated one from the Materials Project"}, "ground_state": {"method": "r²SCAN+U", "program": "dft", "energy_above_hull_meV_per_atom": 96, "magnetic_order": "ferrimagnetic"}, "notes_on_the_results": {"notes": ["They are fitted to E = −Σ J e·e over pairs of unit vectors, so a positive J favours parallel spins. There are 16 couplings, out to 5.1 Å, which take in those of longer bonds. Of the couplings, 3 are too small to tell from none, and taken as none. The fit misses the energies by 0.29 meV per spin, where those energies span 30 meV per spin.", "All of one atom's couplings add up to: Ni3 +27.5, Ni1 +50.4, Ni2 −0.17, Ni5 +53.2, Ni4 +15.4 meV. In such a sum each counts as positive where it favours this order. In the model, parallel spins lie 6.8 meV per spin above this order, with the structure held.", "Cooled in UppASD, the model ends in a spiral or canted state, 2.4 meV per spin below this order. That gain is 14.1% of the cooled state's energy. In that state the Ni3–Ni2 pairs at 2.87 Å that are opposed in this order have a mean cosine of +0.97, and the Ni1–Ni4 pairs at 4.92 Å that are opposed in this order have a mean cosine of +0.73.", "In a classical Monte Carlo (UppASD) the cooled state orders at 54 K, against 170 K in mean field. Since that state isn't the collinear order that was calculated, neither of its temperatures is given as a value. In a ferrimagnet the Curie–Weiss temperature describes only the susceptibility far above the transition, and says little about the transition itself.", "With the same couplings, quantum spins that all had one S would have mean-field and Curie–Weiss temperatures (S + 1)/S times as large as these classical ones. But the model's moments differ in size, and if the real spins do too, no such factor holds.", "The remaining notes are on the crystal's structure and ground state.", "The crystal's relaxation began in space group C2/m with 19 atoms in the primitive cell, and didn't keep that symmetry."]}, "run_times": {"this_property": ["r²SCAN+U single point, 22 runs (spin-polarised): from 14 s (19 atoms, 96 k-points) to 63 s (38 atoms, 48 k-points) on 16 vCPUs (AMD EPYC), summing to 11 min.", "UppASD, classical Heisenberg Monte Carlo temperature scan with the model's ground state (5 spins and 22 couplings per cell, supercells of some thousands of spins): 35 s on 16 vCPUs (AMD EPYC).", "Together these used 3.1 vCPU-hours."]}}